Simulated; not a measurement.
{"formula": "Sr4AgGa3", "space_group": "Pmm2", "property": "orbital make-up of the electronic states", "method": {"name": "r²SCAN, with Löwdin's projections of the states", "program": "our DFT code", "known_error": "In our tests on 61 crystals, our DFT code and VASP agreed within 0.05 eV on a centre and 1 point on a share nine times in ten, but another choice of orbitals often changes a share by 10 to 60% of itself, and typically moves a centre by 0.1 eV, or by 0.3 for an early metal's d and 0.7 for a metal's p."}, "notes": ["Our DFT code projects the states on free atoms' orbitals, made orthogonal by Löwdin's method, and our own script averages over energy, so counts and shares are approximate.", "A shell's centre is the mean energy of the middle 80% of its filled states, over all its element's atoms, and its marks are the means around their 10% and 90% points. Its count includes its share of the bonds, so a formally empty shell has one too.", "Energies are from the Fermi level, and states are counted down to −12 eV, or −17 for Ga 4s and Ga 4p. A shell may have gaps between its marks, so its centre is a mean and needn't be a level. Weight in a distant band can pull a mark far out, and the centre too.", "Densities of states are of both spins, and are converged to about 5%, except beside narrow peaks and in dips. Those at the Fermi level are averaged over about 0.1 eV, so beside a steep edge they take in its tail.", "The rest of the states lies in shells that aren't named, such as most elements' outer s, or in no orbital, as between the atoms. Most metals' empty p shells aren't projected on, so their neighbours' counts and shares take in part of that weight.", "The empty d shell of Sr is projected on for the shares, and not for the counts.", "The d shell of Sr is wide enough to take in part of the neighbours' states, so its weight at the Fermi level can be too high."], "values": {"filled_shells": {"Ag 4d": {"electrons_per_atom": 9.8, "centre_eV": -5.18, "lower_mark_eV": -5.5, "upper_mark_eV": -4.9}, "Ga 4s": {"electrons_per_atom": 1.5, "centre_eV": -5.92, "lower_mark_eV": -7.6, "upper_mark_eV": -2.7}, "Ga 4p": {"electrons_per_atom": 3.0, "centre_eV": -1.43, "lower_mark_eV": -4.5, "upper_mark_eV": -0.2}}, "states_at_the_fermi_level_per_eV_per_atom": 0.85, "mean_states_per_eV_per_atom_in_ranges_from_the_fermi_level": {"−1.5 to 0 eV": 0.61, "−0.3 to 0 eV": 0.71, "0 to 0.3 eV": 0.89, "0 to 1.5 eV": 0.7}, "shares_at_the_fermi_level_percent": {"Ga 4p": 47, "Sr 4d": 39, "Ag 4d": 1, "Ga 4s": 1, "the rest": 12}, "states_at_the_fermi_level_per_eV_per_atom_of_its_element": {"Sr 4d": 0.67, "Ag 4d": 0.064, "Ga 4s": 0.02, "Ga 4p": 1.06}}, "structure": {"cell": {"a": 4.503, "b": 4.836, "c": 11.53}, "sites": [["Sr", "1a", 0, 0, 0], ["Sr", "1b", 0, 0.5, 0.494], ["Sr", "1c", 0.5, 0, 0.28], ["Sr", "1d", 0.5, 0.5, 0.7825], ["Ag", "1a", 0, 0, 0.6968], ["Ga", "1b", 0, 0.5, 0.1985], ["Ga", "1c", 0.5, 0, 0.581], ["Ga", "1d", 0.5, 0.5, 0.0793]], "relaxed_in": "r²SCAN", "starting_structure": "a calculated one from the Alexandria database"}, "ground_state": {"method": "r²SCAN", "program": "our DFT code", "energy_above_hull_meV_per_atom": 49, "magnetic_order": "none"}, "notes_on_the_results": {"notes": ["Within 1.5 eV of the Fermi level the density of states, per eV and atom and averaged over about 0.1 eV, is highest (0.92) at +0.15 eV. Within 1.5 eV of the Fermi level it is lowest (0.44) at the lower end of that range."]}, "run_times": {"this_property": ["Our DFT code, r²SCAN single point with density of states, 2 runs (8 atoms, 192 k-points, 1,260-point k-mesh for the density of states): 51 to 52 s each on 16 vCPUs (AMD EPYC).", "Of these, the runs added for the analysis of the shells (methods run: r²SCAN) used 14 vCPU-minutes.", "Of these, the runs added for the analysis of the Fermi level (methods run: r²SCAN) used 14 vCPU-minutes.", "A calculation may also rest on runs that weren't added for it."]}}